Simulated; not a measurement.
{"formula": "Fe2B", "space_group": "I4/mcm", "property": "dilute substitutional solute", "of": {"solute": "Mn"}, "method": {"name": "r²SCAN supercell, relaxed in a fixed cell and corrected for its strain", "program": "dft", "known_error": "In pure non-magnetic metals, plain r²SCAN missed 22 measured heats of solution by 0.13 eV on average and up to 0.5, 32 changes of volume by 0.6 Å³ and up to 3.8, with transition metals' the worst, and 18 bindings with a vacancy by 0.07 eV and up to 0.2, and all three heats at saturation were 0.3 to 0.7 eV too high; no compound was checked; no magnet was checked in this functional."}, "notes": ["Those differ slightly, which adds to the error of any difference between the runs, and can by itself fail a check.", "One atom of Mn took the place of one of Fe or B in a ferromagnetic supercell of 96 atoms that repeats every 10.2 Å, and the atoms were relaxed in the fixed cell. Each of two unlike sites was calculated.", "No site between the atoms was calculated. Each relaxation kept its starting symmetry, so a lower form with less would have been missed. Zero-point motion and the entropy of vibrations are left out.", "The remaining notes are on the crystal's structure and ground state.", "r²SCAN can give a metal moments that are too large, or that the real one lacks, and can choose the wrong order."], "caution": "The crystal's structure or ground state is in some doubt; see the notes after the results.", "structure": {"cell": {"a": 5.09, "c": 4.238}, "sites": [["Fe", "8h", 0.1675, 0.6675, 0], ["B", "4a", 0, 0, 0.25]], "relaxed_in": "r²SCAN", "starting_structure": "a measured one from the Crystallography Open Database"}, "values": {"replaces": "Fe", "heat_of_solution_from_its_element_eV": -0.18, "chemical_potential_of_the_replaced_atom_for_that_heat_from_its_element_eV": -0.19, "heat_of_solution_at_saturation_eV": 0.22, "change_of_volume_Å3_per_solute_atom": 1.2, "solute_moment_μB": 2.6}, "ground_state": {"method": "r²SCAN", "program": "dft", "energy_above_hull_meV_per_atom": 0, "magnetic_order": "ferromagnetic"}, "notes_on_the_results": {"notes": ["Its heat of solution on Fe is −0.18 eV, counted from antiferromagnetic δ-Mn (space group Im-3m, lower in r²SCAN than its usual form), so dissolving it gives off heat. That is for the growth of the host that favours the solute most, with a chemical potential, counted from the element at 0 K, of −0.19 eV for Fe, in equilibrium with solid Fe₃B₂ from OQMD. It would be 2.38 eV on B, in the growth that favours each. At saturation the heat on Fe is 0.22 eV, with chemical potentials, counted from the elements at 0 K, of −0.21 eV for Mn and 0.00 eV for Fe, in equilibrium with elemental Fe and solid MnB from the Materials Project. The higher that is, the less dissolves.", "Relaxing moves the nearest atoms: 4 B by under 0.01 Å on average; 3 Fe by 0.03 Å outwards on average. By the cell's stress and the host's bulk modulus, each atom of Mn would swell the crystal by 1.2 Å³, or 13% of a mean atom's volume. The Mn has a moment of 2.60 μB, along the host's. It changes the crystal's net moment by +0.37 μB.", "The remaining notes are on the crystal's structure and ground state.", "Learned potentials relaxed some other structures of this formula and put them higher, and DFT didn't calculate them, so one may still be lower."]}, "run_times": {"this_property": ["Choice of a supercell: 2 s on 16 vCPUs (Intel Xeon).", "r²SCAN single point, 7 runs (spin-polarised): from 48 s (6 atoms, 3,200 k-points) to 12 min (96 atoms, 200 k-points) on 16 vCPUs, summing to 28 min.", "r²SCAN relaxation in a fixed cell, 4 runs (96 atoms, 16 k-points, spin-polarised): from 1.7 min (5 steps) to 6.7 min (13 steps) on 16 vCPUs (AMD EPYC), summing to 12 min.", "r²SCAN single point, with its SCF unconverged, 2 runs (96 atoms, 16 k-points, spin-polarised): 15 to 27 min each on 16 vCPUs (AMD EPYC).", "r²SCAN single point, 2 runs (96 atoms, 16 k-points, spin-polarised): 34 to 52 min each on 32 vCPUs.", "Together these used 68 vCPU-hours.", "Its runs, timed or not, include those on the perfect crystal, but not any shared ones behind its elements' energies and its competing phases."]}}